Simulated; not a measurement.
{"formula": "Nb4MoMn5", "space_group": "P4/mmm", "property": "Bader charges", "method": {"name": "r²SCAN, with Bader's analysis of the density", "program": "our DFT code", "known_error": "In our tests on over 100 crystals, our DFT code's and VASP's mean charges of an element differed by 0.01 e in the median, and by about 0.3 e at most, in perchlorates, where our DFT code's match a calculation with all the electrons."}, "notes": ["Sites are numbered by element in the order of the structure's list, and are given only where an element's atoms differ by 0.05 e or more.", "A Bader charge is not an oxidation state: in a salt it's usually smaller, and in an alloy it also counts how the atoms share the space.", "Our own script averages the atoms' charges, and gives any maximum of the density on a bond between two like atoms of a non-metal or metalloid to those atoms.", "Electrons between the atoms, as in an electride, count as an atom's unless the density has a maximum there.", "The remaining notes are on the crystal's structure and ground state.", "r²SCAN can give a metal moments that are too large, or that the real one lacks, and can choose the wrong order."], "values": {"mean_charges_e": {"Nb": 0.66, "Mo": -0.09, "Mn": -0.51}, "charges_of_unlike_sites_e": {"Nb1": 0.58, "Nb2": 0.73, "Mn1": -0.74, "Mn2": -0.16, "Mn3": -0.74}, "mean_basin_volumes_Å3": {"Nb": 14.8, "Mo": 16.6, "Mn": 13.9}}, "structure": {"cell": {"a": 3.048, "c": 15.62}, "sites": [["Nb", "2g", 0, 0, 0.2069], ["Nb", "2g", 0, 0, 0.4021], ["Mo", "1a", 0, 0, 0], ["Mn", "1d", 0.5, 0.5, 0.5], ["Mn", "2h", 0.5, 0.5, 0.097], ["Mn", "2h", 0.5, 0.5, 0.3042]], "relaxed_in": "r²SCAN", "starting_structure": "a calculated one from the Alexandria database"}, "ground_state": {"method": "r²SCAN", "program": "our DFT code", "energy_above_hull_meV_per_atom": 139, "magnetic_order": "ferrimagnetic"}, "run_times": {"this_property": ["Our DFT code, r²SCAN single point with Bader charges (10 atoms, 576 k-points, spin-polarised): 2.1 min on 4 vCPUs (AMD EPYC)."]}}